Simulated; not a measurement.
{"formula": "Sr3Al2Sn2", "space_group": "Immm", "property": "Seebeck coefficient against doping and temperature", "of": {"carriers": "holes"}, "method": {"name": "Boltzmann equation at a constant relaxation time, on r²SCAN's bands with spin–orbit coupling", "program": "The DFT code and BoltzTraP2 26.3.1", "known_error": "In our tests on six undoped semimetals at 300 K, it had the wrong sign in four, and missed the measured coefficients by 9 to 177 μV/K. In later tests with the DFT code on ScAs and WSi₂, whose bands overlap by over 1 eV, it had the right signs, and missed their small coefficients by up to 7 μV/K. Our only test on a doped crystal whose bands overlap by over 0.1 eV in r²SCAN was Cu₃SbSe₄, which is really a semiconductor, and there it missed measured coefficients by up to 340 μV/K. Our checks add no k-points between the lines that a note describes, so a value can occasionally be off by several times what they show, above all where many bands cross near an edge, as in a supercell."}, "notes": ["Each mass is that of one parabolic band with as many holes and the same conductivity or Seebeck coefficient. Those are of the holes alone, and count the undoped crystal's own among them. The Seebeck mass is null where no such band was found.", "The values without an axis are for grains of all orientations side by side.", "While one sign of carrier conducts, the coefficient depends on how the relaxation time changes with energy, and not on its length. The second set of values has scattering in proportion to the density of states, which in doped crystals missed measurements by more, nearly always falling short, and sometimes had the wrong sign. Among undoped semimetals it had the measured sign in CoSi, NbP, NbAs, TaAs and ScAs, but on r²SCAN's bands not in Fe₂VAl.", "Doping only moves the Fermi level in the static crystal's bands, which is crude at 10²¹ per cm³. Phonon drag and polarons are left out, and whether the crystal can be so doped or so heated isn't calculated."], "caution": "Some of these results are doubtful; see the notes after them.", "values": {"net_doping_per_cm3": [1e+18, 1e+19, 1e+20, 1e+21], "seebeck_coefficient_microvolt_per_K": {"300 K": [-2, -2, -3, -7], "600 K": [-6, -6, -6, -11], "900 K": [-10, -10, -10, -14]}, "seebeck_coefficient_with_scattering_by_density_of_states_microvolt_per_K": {"300 K": [-11, -10, -9, 6], "600 K": [-7, -7, -6, 7], "900 K": [-2, -2, -2, 3]}, "seebeck_coefficient_by_axis_microvolt_per_K": {"a": {"300 K": [-11, -11, -12, -16], "600 K": [-20, -20, -21, -25], "900 K": [-28, -28, -29, -33]}, "b": {"300 K": [9, 9, 8, 1], "600 K": [13, 13, 12, 4], "900 K": [14, 14, 13, 5]}, "c": {"300 K": [-10, -10, -12, -30], "600 K": [-25, -25, -27, -45], "900 K": [-44, -45, -45, -50]}}, "conductivity_over_relaxation_time_1e18_per_ohm_m_s": {"300 K": [110, 110, 110, 100], "600 K": [110, 110, 110, 99], "900 K": [110, 110, 100, 98]}, "conductivity_over_relaxation_time_by_axis_1e18_per_ohm_m_s": {"a": {"300 K": [160, 160, 160, 130], "600 K": [160, 160, 160, 130], "900 K": [160, 160, 160, 130]}, "b": {"300 K": [140, 150, 150, 160], "600 K": [140, 140, 150, 150], "900 K": [140, 140, 140, 150]}, "c": {"300 K": [17, 17, 16, 12], "600 K": [16, 16, 16, 12], "900 K": [16, 16, 16, 12]}}, "undoped_seebeck_coefficient_microvolt_per_K": {"300 K": -2, "600 K": -6, "900 K": -10}, "undoped_seebeck_coefficient_with_scattering_by_density_of_states_microvolt_per_K": {"300 K": -11, "600 K": -7, "900 K": -2}, "undoped_seebeck_coefficient_by_axis_microvolt_per_K": {"a": {"300 K": -11, "600 K": -20, "900 K": -28}, "b": {"300 K": 9, "600 K": 13, "900 K": 14}, "c": {"300 K": -10, "600 K": -25, "900 K": -44}}, "undoped_conductivity_over_relaxation_time_1e18_per_ohm_m_s": {"300 K": 110, "600 K": 110, "900 K": 110}, "undoped_conductivity_over_relaxation_time_by_axis_1e18_per_ohm_m_s": {"a": {"300 K": 160, "600 K": 160, "900 K": 160}, "b": {"300 K": 140, "600 K": 140, "900 K": 140}, "c": {"300 K": 17, "600 K": 16, "900 K": 16}}, "undoped_carriers_of_each_sign_per_cm3": {"300 K": 1.8e+21, "600 K": 1.8e+21, "900 K": 1.9e+21}, "fermi_level_below_the_valence_band_top_eV": {"300 K": [0.74, 0.74, 0.75, 0.85], "600 K": [0.73, 0.74, 0.75, 0.85], "900 K": [0.74, 0.74, 0.75, 0.86]}, "conductivity_mass_in_electron_masses": {"300 K": [0.89, 0.89, 0.9, 1.0], "600 K": [0.89, 0.89, 0.9, 1.0], "900 K": [0.9, 0.9, 0.91, 1.0]}, "seebeck_mass_in_electron_masses": {"300 K": [null, null, null, null], "600 K": [0.18, 0.18, 0.18, 0.16], "900 K": [0.18, 0.18, 0.17, 0.15]}, "overlap_of_these_bands_eV": 1.36}, "structure": {"cell": {"a": 4.492, "b": 4.989, "c": 19.94}, "sites": [["Sr", "2a", 0, 0, 0], ["Sr", "4j", 0.5, 0, 0.1824], ["Al", "4i", 0, 0, 0.4367], ["Sn", "4j", 0.5, 0, 0.3592]], "relaxed_in": "r²SCAN", "starting_structure": "a measured one from the Crystallography Open Database"}, "ground_state": {"method": "r²SCAN", "program": "dft", "energy_above_hull_meV_per_atom": 0, "magnetic_order": "none"}, "notes_on_the_results": {"notes": ["The undoped crystal's own electrons and holes change the coefficient by 10 μV/K or more up to 10²¹ per cm³ at 300 K, up to 10²¹ at 600 K and up to 10²¹ at 900 K, and the second set's often at heavier doping and lower temperature too. Those values, of which some even have their sign reversed, hang on the overlap, and on giving electrons and holes the same relaxation time. r²SCAN can close a real gap. HSE06 gives these bands no gap.", "The bands have an overlap of 1.36 eV, against an overlap of 1.32 eV without spin–orbit coupling. A narrow gap or an overlap can change much with the method, and these results with it.", "Within 0.3 eV of their top, the valence bands have maxima at a point near k = (0.19, 0, 0) (2 valleys). Here k is in the reciprocal axes of the conventional cell. Valleys with a barrier of under 15 meV between them count as one. Where two bands cross, the interpolation can make the crossing look like a valley.", "The sums count the calculated bands' states within 1.2 eV of the band edges, with BoltzTraP2's limit on the Fermi function's argument (fd._FD_XMAX) set to 60. For the second set, our script finds the mean squared velocity at each energy in bins of 0.005 meV, on up to eight randomly shifted k-meshes.", "BoltzTraP2 interpolated the bands from 2,380 k-points that symmetry leaves distinct, and misses further points in and around the overlap by about 1 meV. The crystal's lattice planes lie up to 10.0 Å apart, so each k-point near a band edge was put on a line of 16 across the zone, at right angles to those planes. As a check, the sums were repeated with lines of half as many, and with a Fourier series that is smoother from one line to the next, and on a coarser mesh of the interpolated bands, each time with other random shifts. That changes the given tables of Seebeck coefficients and conductivities by 1% or less, with a coefficient's size taken as at least 86 μV/K and at most 500.", "If the real crystal has a gap, even HSE06 may leave it too narrow or closed, since the structure was relaxed without one, which can move the bonds that set it.", "The undoped values hang on the overlap, and the coefficient above all on the assumption that electrons and holes have the same relaxation time.", "No doping that was calculated gives the coefficient the carriers' own sign, so they have no power factor."]}, "run_times": {"this_property": ["r²SCAN+SOC single point with band energies, 11 runs (7 atoms, 243 k-points): from 14 s (bands at 40 k-points) to 2.0 min (bands at 232 k-points) on 16 vCPUs, summing to 10 min.", "BoltzTraP2, band interpolation and Boltzmann transport, 4 runs (7 atoms, 11 bands): from 62 s (1,619 irreducible k-points) to 2.4 min (2,380 irreducible k-points) on 4 vCPUs (AMD EPYC), summing to 6.4 min.", "BoltzTraP2, band interpolation and search for valleys (7 atoms, 11 bands, 760 irreducible k-points): 15 s on 4 vCPUs (AMD EPYC).", "Together these used 3.2 vCPU-hours."]}}